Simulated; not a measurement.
{"formula": "CsGa2P5O16", "space_group": "Pc", "property": "band gap", "method": {"name": "HSE06, without phonons or spin–orbit coupling, but for the values that name the coupling", "program": "dft"}, "structure": {"cell": {"a": 7.474, "b": 9.256, "c": 10.237, "beta": 112.39}, "sites": [["Cs", "2a", 0.0004, 0.1969, 0.0023], ["Ga", "2a", 0.0671, 0.3693, 0.6092], ["Ga", "2a", 0.6244, 0.1385, 0.2156], ["P", "2a", 0.3825, 0.1397, 0.6189], ["P", "2a", 0.4289, 0.2966, 0.875], ["P", "2a", 0.4807, 0.4551, 0.2356], ["P", "2a", 0.7175, 0.1271, 0.5475], ["P", "2a", 0.8783, 0.4152, 0.2754], ["O", "2a", 0.1825, 0.1997, 0.5532], ["O", "2a", 0.2121, 0.2985, 0.8097], ["O", "2a", 0.3086, 0.4813, 0.6211], ["O", "2a", 0.39, 0.0207, 0.1457], ["O", "2a", 0.4788, 0.2967, 0.2643], ["O", "2a", 0.4997, 0.1813, 0.5261], ["O", "2a", 0.5051, 0.2175, 0.7663], ["O", "2a", 0.5127, 0.4567, 0.8789], ["O", "2a", 0.5252, 0.2309, 0.0158], ["O", "2a", 0.6677, 0.4937, 0.2055], ["O", "2a", 0.7014, 0.0652, 0.4065], ["O", "2a", 0.7675, 0.0117, 0.6615], ["O", "2a", 0.8429, 0.2591, 0.5956], ["O", "2a", 0.848, 0.2539, 0.256], ["O", "2a", 0.9558, 0.461, 0.4285], ["O", "2a", 0.9913, 0.4677, 0.1909]], "relaxed_in": "r²SCAN", "starting_structure": "a measured one from the Crystallography Open Database"}, "values": {"band_gap_eV": 6.72, "gap_type": "direct", "valence_top_at": "Γ", "conduction_bottom_at": "Γ", "least_direct_gap_eV": 6.72, "band_gap_with_spin_orbit_eV": 6.72}, "ground_state": {"method": "r²SCAN", "program": "dft", "energy_above_hull_meV_per_atom": 0, "band_gap_eV": 5.53, "magnetic_order": "none"}, "notes_on_the_results": {"notes": ["Spin–orbit coupling doesn't change the gap in r²SCAN on this structure, and so is taken not to change HSE06's."], "on_the_method": {"known_error": "In our tests on 19 crystals other than halides to which it gave over 6 eV, HSE06 missed the measured gap, mostly an edge of absorption, by 0.65 eV on average, and was usually too narrow."}}, "run_times": {"this_property": ["HSE06 single point with band energies (48 atoms, 12 k-points, bands at 6 k-points): 41 s on 32 vCPUs (AMD EPYC).", "r²SCAN+SOC single point with band energies (48 atoms, 20 k-points, with a search for the band edges over many further k-points): 5.9 min on 16 vCPUs (Intel Xeon).", "Together these used 1.9 vCPU-hours.", "Of these, the runs added for a study of the band edges with spin–orbit coupling (methods run: r²SCAN+SOC) used 94 vCPU-minutes.", "A calculation may also rest on runs that weren't added for it."]}}